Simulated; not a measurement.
{"formula": "SrZrNi10", "space_group": "Pmmm", "property": "relaxed structure and formation energy", "method": {"name": "r²SCAN", "program": "dft", "known_error": "On magnetic metals in our tests, it missed measured formation enthalpies by 0.08 eV per atom and volumes by 2% on average. Its competing phases and elements may have used any of our builds. Put on one zero, their energies agreed within 0.13 meV per atom in nine of ten, but about one magnetic run in fifty ended in another state."}, "notes": ["A learned potential took the relaxation's first steps, and DFT finished it. No distortion of lower symmetry was looked for, except any that an order of spins or orbitals brings, so the crystal may be unstable against one.", "The hull is built from a list of measured and predicted phases of these elements, in the same method. Most of those were relaxed by a learned potential and then loosely by DFT, which in a few left the potential's cell as it was.", "In our tests the cohesive energies of 22 transition metals missed by 0.4 eV per atom on average, and a compound carries its elements' errors in proportion.", "The states at the Fermi level are averaged over about 0.1 eV.", "A label such as Ni1 counts that element's sites, in the structure's order.", "Our list of phases has no other structure of this formula, so none was compared.", "r²SCAN can give a metal moments that are too large, or that the real one lacks, and can choose the wrong order."], "structure": {"cell": {"a": 3.911, "b": 4.841, "c": 8.432}, "sites": [["Sr", "1a", 0, 0, 0], ["Zr", "1g", 0, 0.5, 0.5], ["Ni", "1d", 0.5, 0, 0.5], ["Ni", "1f", 0.5, 0.5, 0], ["Ni", "2q", 0, 0, 0.3446], ["Ni", "2r", 0, 0.5, 0.1847], ["Ni", "4v", 0.5, 0.2578, 0.2639]], "relaxed_in": "r²SCAN", "before_relaxation": {"source": "a calculated one from the Alexandria database", "space_group": "Pmmm", "cell": {"a": 3.956, "b": 4.895, "c": 8.503}, "sites": [["Sr", "1a", 0, 0, 0], ["Zr", "1g", 0, 0.5, 0.5], ["Ni", "1d", 0.5, 0, 0.5], ["Ni", "1f", 0.5, 0.5, 0], ["Ni", "2q", 0, 0, 0.345], ["Ni", "2r", 0, 0.5, 0.185], ["Ni", "4v", 0.5, 0.2575, 0.2636]]}}, "values": {"formation_energy_eV_per_atom": -0.123, "energy_above_hull_meV_per_atom": 38, "cohesive_energy_eV_per_atom": 4.62, "band_gap_eV": 0.0, "states_at_fermi_level_per_eV_per_atom": 0.76, "unenhanced_sommerfeld_coefficient_mJ_per_K2_per_mol_of_atoms": 1.8, "density_g_per_cm3": 7.96, "volume_Å3_per_atom": 13.3, "magnetic_order": "ferromagnetic", "kind_of_order_is_decided_in_this_method": true, "net_moment_μB_per_formula_unit": 3.91, "dimensions_of_bonding": 3, "is_polar": false, "nearest_neighbours_Å": {"Ni–Ni": 2.34, "Zr–Ni": 2.66, "Sr–Ni": 2.88}, "neighbours": {"Sr": "18 Ni at 2.88 to 3.21 Å", "Zr": "18 Ni at 2.66 to 3.11 Å", "Ni1": "8 Ni at 2.35 Å and 4 Zr at 3.11 Å [icosahedron]", "Ni2": "8 Ni (4 at 2.50 and 4 at 2.52 Å) and 4 Sr at 3.11 Å [distorted icosahedron]", "Ni3": "9 Ni at 2.35 to 2.77 Å, 2 Zr at 2.75 Å and 1 Sr at 2.91 Å", "Ni4": "8 Ni (4 at 2.38, 2 at 2.50 and 2 at 2.77 Å), 1 Zr at 2.66 Å and 2 Sr at 2.88 Å", "Ni5": "8 Ni at 2.34 to 2.52 Å, 2 Zr at 3.03 Å and 2 Sr at 3.21 Å [icosahedron]"}, "shortest_distances_of_other_pairs_Å": {"Sr–Sr": 3.91, "Zr–Zr": 3.91}, "lowest_mixture_of_other_formulas": [{"formula": "ZrNi5", "space_group": "F-43m", "share_of_atoms": 0.5, "formation_energy_eV_per_atom": -0.302, "structure_is_from": "the Materials Project"}, {"formula": "Ni", "share_of_atoms": 0.292}, {"formula": "Sr2Ni3", "space_group": "P-3m1", "share_of_atoms": 0.208, "formation_energy_eV_per_atom": -0.048, "structure_is_from": "OQMD"}], "energy_above_that_mixture_meV_per_atom": 38}, "notes_on_the_results": {"notes": ["The formation energy is relative to fcc Sr (ferromagnetic in r²SCAN, unlike the real metal; the moments lower that metal by about 8 meV per Sr atom), ω-Zr (lower in r²SCAN than its usual form) and ferromagnetic fcc Ni."]}, "run_times": {"relaxation_and_ground_state": ["The learned potential PET-OMat, first guess at the structure, which DFT may not use (12 atoms): 13 s on 4 vCPUs (AMD EPYC).", "r²SCAN single point, 2 runs (12 atoms): 10 s (280 k-points, light settings) and 12 s (60 k-points, spin-polarised) on 4 vCPUs (AMD EPYC).", "r²SCAN single point, 31 runs (spin-polarised): from 10 s (12 atoms, 280 k-points, light settings) to 4.2 min (24 atoms, 300 k-points) on 16 vCPUs (AMD EPYC), summing to 17 min.", "r²SCAN relaxation, 3 runs (spin-polarised): from 20 s (12 atoms, 252 k-points, 5 steps) to 2.0 min (24 atoms, 300 k-points, 4 steps) on 16 vCPUs (AMD EPYC), summing to 2.7 min.", "r²SCAN single point, 5 runs (spin-polarised, light settings): from 60 s (12 atoms, 280 k-points) to 79 s (24 atoms, 144 k-points) on 16 vCPUs, summing to 5.8 min.", "r²SCAN single point with band energies (12 atoms, 550 k-points, bands at 250 k-points, spin-polarised): 30 s on 16 vCPUs (AMD EPYC).", "Together these used 7.0 vCPU-hours."]}}